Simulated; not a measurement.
{"property": "capture of carriers at a defect's level", "host": "monoclinic ZrO₂", "formula": "ZrO2", "space_group": "P2_1/c", "defect": "Zn on a site of Zr", "symbol": "Zn_Zr", "level": "(-1/-2)", "series": ["Capture at the levels of Zn_Zr in monoclinic ZrO₂", "Capture at the (-1/-2) level of Zn_Zr in monoclinic ZrO₂, alone and with a neighbouring defect", "Capture at the (-1/-2) level of defects on a site of Zr in monoclinic ZrO₂", "Capture at the (-1/-2) level of Zn on a cation's site, in several hosts"], "method": "Every value is calculated by DFT, and not measured, in our plane-wave PAW DFT code. Each is under its method's name: the screened hybrid HSE06; DD-r²SCAN, which is r²SCAN with a share of 1/ε∞ = 0.206 of unscreened exact exchange; the middle-range hybrid HISS; or plain r²SCAN, whose gap is too narrow. The cell has 144 sites, on r²SCAN's lattice, with one mean-value k-point and smooth cutoffs centred on 510 eV (HSE06 and HISS) and 540 eV (DD-r²SCAN and r²SCAN). Each charge's start came from a search of many sites, shapes and spins in r²SCAN and HSE06. HSE06 relaxed those starts. To find two states that a downhill path joins, one charge's structure is then given the other charge and relaxed. Each method relaxed both states at those spins, and followed each along the line through the minima, with closed shells kept unpolarised. Lower electronic states were searched for at both minima's structures, and not at the other points. The points take a looser SCF tolerance than the default, which moved a test's energy by under 0.2 meV. Where the carrier leaves its orbital on the defect, the difference of the two curves is extended as a straight line. Levels have Kumagai and Oba's correction (Phys. Rev. B 89, 195205), and count from that method's own band edges. The ions beyond the cell are added, as a second vibration that a point charge displaces, to the relaxation energies, Huang–Rhys factors, light, barriers and cross-sections. Cross-sections follow Alkauskas, Yan and Van de Walle (Phys. Rev. B 90, 075202), on each method's anharmonic curves. All take HSE06's electron–phonon coupling with the bands within 26 meV of the edge, uncorrected for the cell's charge, and a point charge's Sommerfeld factor at HSE06's harmonic mean mass. That analysis is by our own code. There is no spin–orbit coupling, dispersion term, vibrational entropy or narrowing of the gap by vibrations.", "lab_check": {"result": "This kind missed most of the marks that were set before it was compared with measurements. Only its levels passed. The figures are HSE06's, mostly for Si, Ge and GaN, and no gate oxide or silicon nitride was checked.", "levels": "Passed in HSE06 and DD-r²SCAN, and missed in the other two. 55 of 57 were found, and missed by 0.13 eV on average (10% of the gap), and by up to 0.67. DD-r²SCAN's missed by 0.13, HISS's by 0.18 and r²SCAN's by 0.28. Differences within a host missed by 0.14 eV, which is 90% of their mean size, though those over 0.2 eV had the right sign in 93% of pairs. The only three in oxides (Ga₂O₃ and ZnO) were all about 0.4 eV too shallow (34 to 71% of their depth). HSE06's gaps of GaN and AlN are 8% too narrow, and the other hybrids' 5 to 16% too wide. Oxides' gaps may be further off.", "relaxation_energies": "Missed. 20 were too large by 0.17 eV on average (53% of the measured mean), as an offset and not a factor, and the other hybrids' were larger still. In GaN about 0.07 eV of that comes from how the measured ones are defined. Changes within a host were good to 28%, and those over 0.1 eV had the right sign in 96% of pairs. Ten phonon energies were 37% too low, largely as they leave out the ions beyond the cell.", "light": "Missed. All 16 energies were too low, by 0.45 eV on average (17%; DD-r²SCAN's missed by 12% and HISS's by 11%) and by up to 1.3 in ZnO, though changes over 0.2 eV within a host all had the right sign. Ten widths in GaN were within 11% on average, but their order was unreliable.", "cross_sections": "Missed badly. 30 of 44 got a value. The 16 that release under three times their relaxation energy were off by a median factor of 10, and by up to 10⁵. The other 14 were off by a median factor of about 6,000, and by up to 10¹⁰ or more, nearly all too low, as were all 7 at attractive centres.", "barriers": "Missed. The cross-sections' own had a value for only 11, which missed by 0.02 eV on average, or as much as their size. Of the 16 classical barriers on the curves, 8 were under 0.1 eV, and the rest were 0.12 to 2.3 eV. So a high barrier or a small cross-section here doesn't show that the real capture is slow."}, "known_error": "A random sample, of 69 levels of 25 defects, was repeated in HSE06 in a cell about twice as large, at one k-point. In gaps over 2 eV the levels moved by 0.3% of the gap on average, the relaxation energies by 1.5% of their mean and the barriers by 5% of theirs. In narrower gaps those were 1.3%, 7% and 27%, the last mostly in a few cases. Cross-sections typically moved under twofold, but at worst by over 10⁵ (in Ge). By the later, fuller set of those repeats, about one in nine distances between the minima, and one in seven Huang–Rhys factors, moved by 10% or more. Searching 26 crossings in all coordinates changed their barriers by about 20% of their mean, and lowered 5 by over 0.1 eV. In a small cell, VASP's HSE06 repeated 172 sums of the two relaxation energies to 0.3% of their mean in the wider gaps, and to 0.5% in the narrower. In one more it ended in another electronic state, and was 55% higher. A barrier that rests on an extended curve is rough. Searching 47 defects again, with three times the random moves, found a state that was over 0.1 eV lower at 5 of their 154 stable charges (3%), all in oxides.", "definitions": "Q is the mass-weighted distance along the straight line from the higher charge's minimum (x = 0) to the lower's (x = 1). A charge's relaxation energy is its energy at the other's structure above its own minimum. Its phonon energy is from the cell's curvature along Q about that minimum, and its Huang–Rhys factor counts the phonons in its relaxation. A barrier on the curves is the least classical energy at which the two states meet, with the carrier at its band's edge. Tunnelling or a crossing off the line can make a real activation energy far lower, and a repulsive centre's field adds to it. Marcus's is (released − λ)²/4λ, for the mean relaxation energy λ, where the two are within twofold. A capture is inverted if it releases more than the final charge's relaxation energy. Light's energies are vertical ones, between the level and that band's edge. They're given where they lie in the gap and both charges keep the carrier on the defect, and don't show that it glows. A width is at half height, for a Gaussian. It takes one vibration along the line for all those in the cell, and so is narrower than they would give wherever soft and stiff ones both take part. A cross-section is for direct capture by many phonons alone, into one final structure, and is the coefficient over √(3kT/m), with the density-of-states mass. It leaves out capture through excited or hydrogen-like states, other vibrations, Auger capture and light, so a real one can be far larger. The carrier is taken to be in its band, though many oxides trap holes by themselves. A host's atom between the sites, with an empty site beside it, has sometimes just swung aside by about 1 Å, with its bonds whole. A small v is a vacancy.", "notes_with_values_in_HSE06_unless_they_name_another_method": ["In this host HSE06 traps a hole with no defect, about 0.18 eV from its band's edge. So a defect binds one only by as much as its level is deeper than that.", "Some of these results are doubtful; see the notes after them."], "band_gap_eV": {"HSE06": 5.29, "DD-r²SCAN": 6.01, "HISS": 6.14, "r²SCAN": 4.15}, "level_above_valence_band_eV": {"HSE06": 1.05, "DD-r²SCAN": 1.46, "HISS": 1.6, "r²SCAN": 0.41}, "distance_between_the_minima_u½Å": {"HSE06": 3.0, "DD-r²SCAN": 3.07, "HISS": 3.48, "r²SCAN": 2.31}, "longest_move_of_an_atom_Å": {"HSE06": 0.27, "DD-r²SCAN": 0.24, "HISS": 0.26, "r²SCAN": 0.19}, "part_of_each_relaxation_energy_from_ions_beyond_the_cell_eV": 0.27, "states": [{"charge": -1, "net_spin_μB": 1, "structure_in_HSE06": "One Zn lies on a 7-fold site of Zr, with 7 O at 2.00 to 2.60 Å.", "relaxation_is_a_rough_one_from_an_extended_curve_in": "HSE06 and r²SCAN", "relaxation_energy_eV": {"HSE06": 1.09, "DD-r²SCAN": 1.13, "HISS": 1.36, "r²SCAN": 0.69}, "phonon_energy_meV": {"HSE06": 31, "DD-r²SCAN": 31, "HISS": 29, "r²SCAN": 28}, "Huang_Rhys_factor": {"HSE06": 30.0, "DD-r²SCAN": 31.0, "HISS": 40.0, "r²SCAN": 18.0}}, {"charge": -2, "net_spin_μB": 0, "structure_in_HSE06": "One Zn lies on a 7-fold site of Zr, with 7 O at 2.00 to 2.56 Å.", "relaxation_energy_eV": {"HSE06": 1.47, "DD-r²SCAN": 1.5, "HISS": 1.61, "r²SCAN": 1.1}, "phonon_energy_meV": {"HSE06": 34, "DD-r²SCAN": 34, "HISS": 32, "r²SCAN": 36}, "Huang_Rhys_factor": {"HSE06": 38.0, "DD-r²SCAN": 39.0, "HISS": 45.0, "r²SCAN": 26.0}}], "electron_capture": {"reaction": "Zn_Zr(-1) + e⁻ → Zn_Zr(-2)", "centre": "repulsive", "energy_released_eV": {"HSE06": 4.24, "DD-r²SCAN": 4.55, "HISS": 4.53, "r²SCAN": 3.74}, "Marcus's_barrier_eV": {"HSE06": 1.7, "DD-r²SCAN": 1.99, "HISS": 1.57, "r²SCAN": 2.26}, "emitted_light_eV": {"HSE06": 2.76, "DD-r²SCAN": 3.05, "HISS": 2.93, "r²SCAN": 2.64}, "its_width_at_0_K_eV": {"HSE06": 0.61, "DD-r²SCAN": 0.6, "HISS": 0.59, "r²SCAN": 0.59}, "absorbed_light_that_frees_the_carrier_eV": {"DD-r²SCAN": 5.68, "HISS": 5.9}, "direct_multiphonon_cross_section_at_300_K_cm²": {"HSE06": "under 1e-24", "DD-r²SCAN": "under 1e-24", "HISS": "under 1e-24", "r²SCAN": "under 1e-24"}, "in_HSE06": {"coupling_eV_per_u½Å": 0.01, "coupling_taken_at": "Zn_Zr(-1)", "Sommerfeld_factor_at_300_K": 0.012}}, "hole_capture": {"reaction": "Zn_Zr(-2) + h⁺ → Zn_Zr(-1)", "centre": "attractive", "energy_released_eV": {"HSE06": 1.05, "DD-r²SCAN": 1.46, "HISS": 1.6, "r²SCAN": 0.41}, "barrier_rests_on_an_extended_curve_in": "HSE06, DD-r²SCAN, HISS and r²SCAN", "barrier_on_the_curves_eV": {"HSE06": 0.0, "DD-r²SCAN": 0.02, "HISS": 0.02, "r²SCAN": 0.03}, "Marcus's_barrier_eV": {"HSE06": 0.01, "DD-r²SCAN": 0.0, "HISS": 0.0, "r²SCAN": 0.06}, "emitted_light_eV": {"DD-r²SCAN": 0.33, "HISS": 0.24}, "absorbed_light_that_frees_the_carrier_eV": {"HSE06": 2.53, "DD-r²SCAN": 2.96, "HISS": 3.21, "r²SCAN": 1.51}, "doubts_on_the_cross_section": "The coupling along the line is very weak, as it is where symmetry forbids it, so other vibrations, or a band just past the edge, may carry the capture.", "direct_multiphonon_cross_section_at_300_K_cm²": {"HSE06": 1.2e-14, "DD-r²SCAN": 8e-15, "HISS": 1.1e-14, "r²SCAN": 2.8e-15}, "its_range_among_the_hybrids_in_decades": 0.2, "in_HSE06": {"coupling_eV_per_u½Å": 0.0035, "coupling_taken_at": "Zn_Zr(-1)", "Sommerfeld_factor_at_300_K": 26.0, "coefficient_at_300_K_cm³_per_s": 7.5e-08, "cross_section_cm²": {"150 K": 2.7e-14, "450 K": 6.9e-15}, "its_activation_energy_near_300_K_eV": -0.03}}, "agreement_between_methods": {"the_level_lies": {"in the gap's lower half": "HSE06, DD-r²SCAN, HISS and r²SCAN"}, "the_lower_barrier_on_the_curves_is": {"the hole's": "HSE06, DD-r²SCAN, HISS and r²SCAN"}, "the_electron's_capture_is": {"inverted": "HSE06, DD-r²SCAN, HISS and r²SCAN"}, "the_hole's_capture_is": {"not inverted": "HSE06 and r²SCAN", "inverted": "DD-r²SCAN and HISS"}, "range_of_λ_among_the_hybrids_as_percent_of_its_mean": 15}, "atoms_in_HSE06": {"orbital_that_takes_the_carrier": "By Löwdin's projections at x = 0.5 and one k-point, which can make like atoms differ, it has 59% on O7 (mostly p), 12% on O8 (mostly p) and 6% on O4 (mostly p), and 3% on the half of the atoms that is furthest from the defect.", "bonds_and_near_distances_that_change_most_Å_from_-1_to_-2": ["O7–Zn1 2.597 → 2.201", "O7–O8 2.40 → 2.75", "Zr2–O10 2.196 → 2.348", "O3–Zn1 2.048 → 2.181", "Zr1–O7 2.130 → 2.011", "O7–Zr2 2.079 → 1.983", "Zr1–O9 2.198 → 2.293"], "columns": "atom | place at x = 0, in Å from the defect's middle | move to x = 1, in Å | moments at x = 0 and 1, in μB | Bader charges likewise", "nearest_atoms": ["Zn1 | 0.00 0.00 0.00 | -0.03 0.05 -0.16 | 0.01 0.00 | 1.42 1.43", "O1 | -1.65 -0.99 -0.55 | -0.04 -0.05 0.07 | 0.03 0.00 | -1.30 -1.31", "O2 | -1.06 1.63 0.56 | -0.01 0.01 0.05 | 0.01 0.00 | -1.31 -1.31", "O3 | 0.80 -1.38 1.29 | 0.00 0.01 -0.01 | 0.00 0.00 | -1.36 -1.36", "O4 | 1.59 1.25 -1.19 | 0.14 0.00 0.01 | 0.04 0.00 | -1.36 -1.38", "O5 | 1.33 1.25 1.60 | 0.01 0.02 0.01 | 0.00 0.00 | -1.36 -1.36", "O6 | 1.26 -1.54 -1.42 | 0.01 0.01 0.00 | 0.00 0.00 | -1.35 -1.36", "O7 | -0.67 0.76 -2.39 | -0.03 0.04 0.27 | 0.72 0.00 | -0.86 -1.31", "Zr1 | -2.46 -0.39 -2.37 | 0.11 0.07 0.04 | 0.01 0.00 | 2.72 2.72", "Zr2 | 0.62 2.35 -2.79 | -0.10 -0.11 0.04 | 0.00 0.00 | 2.72 2.71", "O8 | -0.27 1.56 -4.61 | 0.05 0.06 -0.09 | 0.15 0.00 | -1.27 -1.34", "O9 | -3.53 -1.39 -4.01 | 0.03 0.01 0.00 | 0.00 0.00 | -1.39 -1.40", "O10 | 1.65 3.85 -4.02 | 0.00 0.01 0.00 | 0.00 0.00 | -1.39 -1.39"]}, "curves_in_HSE06": {"columns": "x | Q in u½Å | the cell's energy in eV above its own minimum, of Zn_Zr(-1) | of Zn_Zr(-2). Brackets mark a point that the curve leaves out, as one charge's electrons are changing their state there or before it, and a dash one that wasn't obtained.", "points": ["-1.46 | -4.37 | 2.618 | 7.276", "-1.09 | -3.28 | 1.415 | 5.302", "-0.74 | -2.21 | 0.616 | 3.638", "-0.38 | -1.15 | 0.160 | 2.307", "0.00 | 0.00 | 0.000 | 1.205", "0.25 | 0.75 | 0.062 | 0.680", "0.50 | 1.50 | 0.231 | 0.304", "0.75 | 2.25 | 0.478 | 0.077", "1.00 | 3.00 | (0.727) | 0.000", "1.34 | 4.01 | (0.907) | 0.147", "1.68 | 5.03 | – | 0.618", "2.01 | 6.01 | – | 1.430", "2.32 | 6.95 | – | 2.646"]}, "host_crystal": {"primitive_cell_Å": ["5.1534 0.0000 -0.0098", "0.0000 5.2249 0.0000", "-0.8617 0.0000 5.2606"], "supercell_matrix": [[-1, -2, -1], [1, -2, 1], [-2, 1, 1]], "nearest_image_Å": 12.5, "means_over_directions_in_r²SCAN": {"optical_permittivity": 4.86, "static_permittivity": 20.1, "mean_longitudinal_optical_phonon_meV": 87}, "masses_of_one_band_and_valley_in_HSE06": {"electron": {"density_of_states": 3.1, "harmonic_mean": 1.4}, "hole": {"density_of_states": 3.3, "harmonic_mean": 2.6}}}, "notes_on_the_results": {"notes_with_values_in_HSE06_unless_they_name_another_method": ["Zn_Zr(-1) is never the lowest charge (a negative U), by at least 0.38 eV: 0 and -2 are equal at 1.43 eV from the valence band's edge.", "In DD-r²SCAN the carrier changes its orbital on the defect between the minima. The curves keep to one orbital, so barriers beyond that change are less sure."]}, "run_times": ["HSE06 relaxation and search for lower electronic states in our DFT code, 3 runs (144 atoms): 23 to 31 s each on one H100.", "HSE06 in our DFT code: both charges' relaxations, the points of both curves, and the searches for lower electronic states (144 atoms): 175 s on one H100.", "HSE06 relaxation of the perfect supercell, and band edges in the primitive cell, in our DFT code (144 atoms): 16 s on one H200.", "HSE06 electron–phonon couplings with the band edges in our DFT code (144 atoms): 138 s on one H100.", "DD-r²SCAN in our DFT code: both charges' relaxations, the points of both curves, and the searches for lower electronic states (144 atoms): 242 s on one H100.", "DD-r²SCAN relaxation of the perfect supercell, and band edges in the primitive cell, in our DFT code (144 atoms): 24 s on one H200.", "HISS in our DFT code: both charges' relaxations, the points of both curves, and the searches for lower electronic states (144 atoms): 239 s on one H100.", "HISS relaxation of the perfect supercell, and band edges in the primitive cell, in our DFT code (144 atoms): 33 s on one H200.", "r²SCAN in our DFT code: both charges' relaxations, the points of both curves, and the searches for lower electronic states (144 atoms): 915 s on 32 vCPUs (AMD EPYC 9755).", "r²SCAN relaxation of the perfect supercell, and band edges in the primitive cell, in our DFT code (144 atoms): 12 s on 32 vCPUs (AMD EPYC)."]}